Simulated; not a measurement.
{"material": "P2₁/c La₂Si₂O₇(001) on Im-3m Fe(100)", "what": "A dielectric film's permittivity, and the inverse capacitance of its ideal interface, calculated in r²SCAN+rVV10", "check_against_measurements": "The interface capacitance from this method failed its check against measurements, so it is only an ideal, abrupt interface's and shouldn't be taken for a real device's. On six measured capacitors it did worse than guessing, being about 60 m²/F too low for two of amorphous Al₂O₃, for which sapphire stood in, and from 7 too low to 9 too high for the others. The permittivities were far better than guessing, but also missed the bars that were set beforehand: the static one through a few crystals with soft modes, and the electronic one narrowly.", "cell": {"method": "Both lattices are from r²SCAN+rVV10 in VASP, and the electrode is strained to fit the film. This is the pair's smallest fit, whose faces needn't be those that would grow. The learned potential PET-MAD, with D3's dispersion, relaxed 32 placings and chose the endings and how the two lie. The potential has no spin, so it held the electrode rigid, with stand-ins for any Fe or Co. r²SCAN+rVV10 in our DFT code then relaxed the stack to 0.01 eV/Å, within any symmetry that it nearly had, and with the electrode's last 3 Å held where that potential left it. In DFT the electrode started as a ferromagnet. It wasn't searched for unstable modes, and nothing tests whether the two would react.", "film": {"bulk_lattice_lengths_A": [5.424, 8.746, 14.177], "atoms": 110, "thickness_between_outer_atoms_A": 33.0, "plane_at_the_interface_before_relaxing": "1 La and 2 O"}, "electrode": {"bulk_lattice_lengths_A": [2.855, 2.855, 2.855], "atoms": 42, "thickness_between_outer_atoms_A": 9.1, "plane_at_the_interface_before_relaxing": "6 Fe", "strain_in_the_plane": "+2.1% and −5.0%"}, "shortest_distance_across": "1.93 Å, from the electrode's Fe to the film's O"}, "definitions": "The permittivity is along the film's normal. For a film of thickness t, 1/C per area is t/(ε ε₀) plus this one interface's inverse capacitance, and a capacitor's other interface adds its own. t counts from where the film would begin if all its atoms had the density of its middle, and each Å by which that plane is moved into the film adds 11.29/ε m²/F. A negative value only means that the film acts thinner than t. The added oxide thickness is the same quantity in Å of SiO₂. The electrode's imperfect screening is included. A small part of that, the Fermi level's rise within its bands, was worked out from its levels outside the program. Here t counts from 1.39 Å above the electrode's highest atom. Our DFT code's own output counts t from the input's dielectric_boundary, midway between the two sides, and lacks that small part, so it prints another value.", "with_relaxed_ions": {"method": "r²SCAN+rVV10, on 5×3 k-points with 0.15 eV of Gaussian smearing. A charged sheet over the film draws in 3×10¹² electrons per cm², and the values come from a straight line through the potential's change in the film. The ions relax in its field, at 0 K, with the film free along its normal and in shear but clamped in its plane. Constant forces cancel those that the first relaxation left.", "program": "Our DFT code (PAW, 500 eV)", "known_error": "The permittivity was a median of 4% from measurements at room temperature, on 39 crystals, but four of the five measured above 30 came out 18 to 110% too high. The inverse capacitance failed its check, and in trials on about 40 stacks a thicker film, a tighter relaxation or an electrode's finer k-mesh moved it by up to 0.8 m²/F, but for one that then fell into another structure.", "moment_of_the_cell_bohr_magnetons": 116.0, "errors_from_the_lines_bend_and_any_leak_alone": {"permittivity": 0.008, "inverse_capacitance_m2_per_F": 0.01}, "static_permittivity": 10.7, "inverse_interface_capacitance_m2_per_F": 1.0, "added_oxide_thickness_A": 0.3}, "with_frozen_ions": {"method": "r²SCAN+rVV10, on 5×3 k-points with 0.15 eV of Gaussian smearing. A charged sheet over the film draws in 3×10¹² electrons per cm², and the values come from a straight line through the potential's change in the film. The ions are frozen.", "program": "Our DFT code (PAW, 500 eV)", "known_error": "The permittivity was 5% too high on average, against 36 measured crystals. This inverse capacitance wasn't compared with measurements. A k-mesh twice as fine moved it by up to 0.3 m²/F on ten electrodes. VASP repeated it within 0.5 on five of the six stacks that had a value in both codes.", "warnings": ["Some of these results are doubtful; see the notes after them."], "moment_of_the_cell_bohr_magnetons": 116.0, "errors_from_the_lines_bend_and_any_leak_alone": {"permittivity": 0.0004, "inverse_capacitance_m2_per_F": 0.007}, "electronic_permittivity": 3.27, "inverse_interface_capacitance_m2_per_F": 0.3, "added_oxide_thickness_A": 0.1, "notes_on_the_results": {"warnings": ["The gate stack's results may be far off because 0.1% of the carriers leaked into the film. Try fewer carriers or a smaller smearing width. If the film atoms closest to the channel are conducting, move dielectric_boundary past them."]}}, "bulk_crystal": {"method": "The dielectric response of the film's bulk crystal in r²SCAN+rVV10, along the film's normal, at 0 K and in a fixed cell", "program": "our DFT code", "known_error": "Against measurements, the electronic value was 5% too high on average (41 crystals). The static one was a median of 5% off (43), but up to 60% too high where a mode is soft, and over three times too high in rutile.", "warnings": ["Some of these results are doubtful; see the notes after them."], "pressure_at_this_lattice_GPa": -0.1, "static_permittivity": 10.7, "electronic_permittivity": 3.27, "notes_on_the_results": {"warnings": ["The static dielectric tensor may be off by 0.1% because a polar mode is soft. Rerun with .accuracy('high') and without any SCF tolerance, then compare the two tensors."]}}, "structure": {"about": "As relaxed above. The first 110 atoms are the film's.", "cell_in_the_plane_A": [[5.424, 0.0], [0.0, 8.746]], "symbols": "O O La Si O O La O O O Si Si O O O La O O Si La O O O O La Si O O La O O O Si Si O O O La O O Si La O O O O La Si O O La O O O Si Si O O O La O O Si La O O O O La Si O O La O O O Si Si O O O La O O Si La O O O O La Si O O La O O O Si Si O O O La O O Si La O O Fe Fe Fe Fe Fe Fe Fe Fe Fe Fe Fe Fe Fe Fe Fe Fe Fe Fe Fe Fe Fe Fe Fe Fe Fe Fe Fe Fe Fe Fe Fe Fe Fe Fe Fe Fe Fe Fe Fe Fe Fe Fe", "positions_A": "1.08 4.78 48.54; 4.12 4.11 49.58; 2.37 3.11 48.62; 4.91 5.00 48.47; 4.49 6.54 48.35; 1.72 7.76 47.15; 4.79 8.28 47.07; 0.66 2.04 47.10; 4.37 4.23 47.05; 3.51 1.82 46.81; 4.79 2.78 46.42; 1.95 7.35 45.62; 3.33 8.03 45.08; 1.90 5.77 45.22; 0.69 8.12 44.86; 1.93 1.60 44.84; 5.07 2.76 44.84; 2.43 3.57 43.81; 2.05 5.14 43.72; 4.68 7.77 42.92; 3.28 5.77 42.87; 0.69 5.37 42.84; 3.22 1.05 42.65; 0.63 1.43 42.62; 4.63 3.41 42.52; 1.86 0.78 41.80; 1.53 7.95 41.74; 4.33 7.00 40.66; 1.96 5.99 40.64; 3.23 3.77 40.50; 1.98 1.38 40.29; 0.63 3.72 40.28; 1.99 2.93 39.82; 4.56 7.14 39.07; 0.49 6.36 38.62; 4.56 8.69 38.61; 3.32 6.30 38.41; 4.59 4.08 38.28; 2.23 3.05 38.23; 5.05 2.13 37.16; 4.69 9.31 37.11; 1.91 6.68 36.40; 0.51 8.66 36.28; 3.33 9.06 36.24; 0.45 4.68 36.09; 3.27 4.29 36.05; 1.86 2.31 35.94; 4.51 4.94 35.23; 4.16 6.51 35.18; 1.54 7.39 34.11; 4.62 8.45 34.06; 0.46 1.93 33.92; 4.65 4.33 33.73; 3.29 1.99 33.70; 4.65 2.78 33.25; 1.79 7.27 32.52; 3.14 8.07 32.07; 1.79 5.73 32.04; 0.55 8.13 31.85; 1.82 1.61 31.71; 4.90 2.66 31.66; 2.29 3.54 30.59; 1.93 5.11 30.54; 4.57 7.75 29.84; 3.16 5.77 29.72; 0.57 5.37 29.68; 3.10 0.99 29.53; 0.51 1.39 29.49; 4.52 3.37 29.37; 1.74 0.74 28.66; 1.39 7.92 28.61; 4.20 7.02 27.55; 1.85 5.98 27.50; 3.12 3.76 27.36; 1.88 1.36 27.16; 0.53 3.70 27.13; 1.89 2.90 26.68; 4.44 7.14 25.96; 0.37 6.35 25.50; 4.43 8.69 25.49; 3.20 6.29 25.29; 4.47 4.08 25.14; 2.14 3.03 25.10; 4.98 2.13 24.07; 4.60 9.31 24.00; 1.80 6.64 23.28; 0.41 8.65 23.18; 3.25 9.09 23.11; 5.76 4.68 22.92; 3.17 4.27 22.91; 1.75 2.32 22.80; 4.39 4.93 22.06; 4.01 6.49 22.03; 1.36 7.28 21.00; 4.54 8.48 20.99; 5.74 1.95 20.85; 4.51 4.31 20.55; 3.12 2.02 20.49; 4.52 2.75 20.08; 1.66 7.25 19.43; 3.06 8.01 19.05; 1.57 5.72 18.85; 0.52 8.26 18.79; 1.66 1.82 18.48; 4.84 2.51 18.52; 1.93 3.68 17.06; 1.57 5.25 17.27; 4.38 7.68 17.07; 2.70 6.18 16.58; 5.56 5.69 16.64; 5.29 6.14 6.00; 1.22 4.68 7.45; 5.29 6.14 8.90; 1.22 4.69 10.36; 5.30 6.14 11.86; 1.25 4.59 13.27; 5.36 5.90 14.68; 5.29 3.22 6.00; 1.22 1.76 7.45; 5.29 3.22 8.90; 1.22 1.75 10.35; 5.29 3.22 11.78; 1.22 1.83 13.25; 5.21 3.12 14.79; 5.29 0.31 6.00; 1.22 7.59 7.45; 5.29 0.31 8.90; 1.22 7.59 10.38; 5.29 0.30 11.83; 1.21 7.63 13.37; 5.26 0.56 14.68; 2.58 6.14 6.00; 3.94 4.68 7.45; 2.58 6.14 8.90; 3.94 4.69 10.36; 2.59 6.15 11.86; 3.93 4.58 13.27; 2.64 6.06 14.66; 2.58 3.22 6.00; 3.94 1.76 7.45; 2.58 3.22 8.90; 3.93 1.75 10.35; 2.58 3.22 11.76; 3.89 1.83 13.26; 2.49 3.18 15.08; 2.58 0.31 6.00; 3.94 7.59 7.45; 2.58 0.31 8.90; 3.94 7.59 10.37; 2.58 0.30 11.84; 3.96 7.63 13.38; 2.54 0.54 14.76"}, "run_times": ["structure search with the learned potential PET-MAD and D3 (152 atoms): 892 s on 16 vCPUs (AMD EPYC).", "r²SCAN+rVV10 relaxation of the stack in our DFT code (152 atoms): 2,319 s on 32 vCPUs (AMD EPYC).", "r²SCAN+rVV10 gating of the stack with frozen ions in our DFT code (152 atoms): 1,640 s on 60 vCPUs (Intel Xeon).", "r²SCAN+rVV10 gating of the stack with relaxed ions in our DFT code (152 atoms): 8,748 s on 60 vCPUs (Intel Xeon).", "r²SCAN+rVV10 dielectric response of the bulk crystal in our DFT code (44 atoms): 197 s on 32 vCPUs (AMD EPYC)."]}